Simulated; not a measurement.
{"formula": "Zr6CuO", "space_group": "P-1", "property": "optical response and colour of a metal", "method": {"name": "r²SCAN", "program": "dft", "known_error": "In our tests on 21 metals, its reflectance near 633 nm missed the measured one by 4 percentage points in the median, but by 19 to 28 in copper, TiN and AuAl₂, and in an earlier test by 38 in VN."}, "notes": ["The spectrum is that of independent particles, without local fields or spin–orbit coupling. The free electrons' damping isn't calculated, but taken as 0.1 eV. The transitions between bands are smeared by 0.1 eV, and their lifetimes, which would smooth peaks and dips, are left out.", "A reflectance is a flat surface's at normal incidence, and the colour is that of its mirror reflection in daylight. They and ε are means over polarisations. The film is free-standing and has that mean ε, and the sunlight is AM1.5G. The sphere is far smaller than the wavelength, and a value for a range is a mean over photon energy.", "The lowest plasmon is taken as the first energy at which ε₁ rises through zero with an ε₂ under 2, or under 5 if that zero is sharp. The strongest peak of energy loss can lie far higher. Over 8 eV ε₁ often grazes zero, so the plasmon can be many eV wide, and another zero could have counted. Its energy hasn't been tested against measurement.", "The remaining notes are on the crystal's structure and ground state.", "r²SCAN binds monovalent Cu in oxides too weakly against divalent Cu and the metal, by about 0.1 eV for each Cu atom in our test against measurement. So it makes Cu₂O unstable against CuO and Cu, though the real one is stable."], "values": {"unscreened_plasma_energy_of_free_electrons_eV": 2.72, "least_unscreened_plasma_energy_over_polarisations_eV": 2.19, "polarisation_of_plasmon_and_onset": "in the direction in which the crystal conducts best", "lowest_plasmon_eV": 15.67, "interband_onset_eV": null, "reflectance_percent": {"450 nm": 54, "550 nm": 54, "633 nm": 56, "650 nm": 56}, "permittivity_at_633_nm": {"ε1": 0.64, "ε2": 23}, "interband_ε2": {"0.5 eV": 64, "0.75 eV": 46, "1 eV": 38, "1.25 eV": 32, "1.5 eV": 28, "2 eV": 23, "3 eV": 15, "5 eV": 7.9}, "colour_CIELAB": {"L*": 79, "a*": 1, "b*": 1, "C*": 1}, "sunlight_absorbed_by_an_opaque_piece_percent": 42, "daylight_through_a_10_nm_film_percent": 21, "width_of_hyperbolic_range_eV": 0.0, "absorption_of_a_small_sphere_in_water_um2_per_um3": {"400 to 700 nm": 14, "700 to 1350 nm": 4.7}, "mean_interband_ε2_from_800_to_2500_nm": 39}, "structure": {"cell": {"a": 5.058, "b": 5.721, "c": 5.876, "alpha": 81.24, "beta": 66.45, "gamma": 89.15}, "sites": [["Zr", "2i", 0.0965, 0.6347, 0.7589], ["Zr", "2i", 0.2557, 0.1723, 0.4952], ["Zr", "2i", 0.4287, 0.7174, 0.1498], ["Cu", "1a", 0, 0, 0], ["O", "1h", 0.5, 0.5, 0.5]], "relaxed_in": "r²SCAN", "starting_structure": "a calculated one from the Alexandria database"}, "ground_state": {"method": "r²SCAN", "program": "dft", "energy_above_hull_meV_per_atom": 90, "magnetic_order": "none"}, "notes_on_the_results": {"notes": ["The free electrons' plasma energy is 2.72 eV (3.0 at 24° from a, 2.9 at 53° from c and 2.2 at 39° from b). The plasmon is given for light polarised in the direction in which the crystal conducts best. That polarisation's ε₁ first rises through zero at 0.85 eV, but with an ε₂ of 46 that is too damped to count as a plasmon. The lowest zero that is sharp, or has little loss, is the plasmon at 15.67 eV.", "For light polarised in the direction in which the crystal conducts best, the ε₂ of the transitions between bands is already over 1 at 0.3 eV, the lowest energy that is looked at, so no onset is given. A clear window, in which it stays under 1 just above the plasmon, is looked for only where the plasmon lies under 5 eV.", "At 633 nm, by axis, ε is −2.8 + 24i at 7° from a, 1.6 + 24i at 34° from c and 3.2 + 22i at 16° from b. Depending on the polarisation, the reflectance runs from 52 to 58%, a contrast of 6 points.", "The absorption of a small sphere of it in water has no strong, clear peak between 0.5 and 5 eV, but rises to 67 μm² per μm³ by 5 eV. The sphere's plasmon needs ε₁ near −3.5 and a small ε₂.", "From 0.52 eV to 2.69 eV, ε₁ is negative for one polarisation and positive for another, and that is the widest of several such stretches. But to count as hyperbolic it has to be larger in size than ε₂ in both, and no such range is 0.05 eV wide. Within that stretch it comes nearest at 0.64 eV, where ε is −9.2 + 59i at 37° from a and 7.1 + 44i at 35° from c."]}, "run_times": {"this_property": ["r²SCAN single point with independent-particle optics (8 atoms, 420 k-points, 75 empty bands): 18 min on 16 vCPUs (AMD EPYC)."]}}